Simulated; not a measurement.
{"formula": "PdInGe", "space_group": "F-43m", "property": "plasma frequency and Fermi velocity", "method": {"name": "r²SCAN", "program": "The DFT code and BoltzTraP2 26.3.1", "known_error": "In our tests on 28 metals, its plasma frequencies missed the measured ones by 13% in the median and were mostly too high, most of all in the magnets Fe and FeSn, at 1.7 and 2.6 times the measured."}, "notes": ["BoltzTraP2 interpolated the bands from 120 irreducible k-points. The sums over the Fermi surface are at 300 K, without spin–orbit coupling. The plasma frequency is Drude's, unscreened. All electrons are taken to have one mean free path λ, which isn't calculated. Correlations that make electrons heavier are left out."], "structure": {"cell": {"a": 6.207}, "sites": [["Pd", "4a", 0, 0, 0], ["In", "4c", 0.25, 0.25, 0.25], ["Ge", "4d", 0.75, 0.75, 0.75]], "relaxed_in": "r²SCAN", "starting_structure": "a calculated one from the Open Quantum Materials Database"}, "values": {"plasma_frequency_eV": 6.97, "rms_fermi_velocity_1e5_m_per_s": 10.7, "resistivity_times_mean_free_path_1e-16_ohm_m2": 11.4}, "ground_state": {"method": "r²SCAN", "program": "dft", "energy_above_hull_meV_per_atom": 100, "magnetic_order": "none"}, "notes_on_the_results": {"notes": ["On their own k-mesh, these sums have 0.32 states per eV and atom at the Fermi level."]}, "run_times": {"this_property": ["r²SCAN single point with band energies, 3 runs (3 atoms, 9×9×9 k-mesh): from 7 s (bands at 56 k-points) to 17 s (bands at 320 k-points) on 4 vCPUs (AMD EPYC), summing to 32 s.", "BoltzTraP2, band interpolation and Boltzmann transport, 2 runs (3 atoms, 3 bands): 6 s (120 irreducible k-points) and 7 s (56 irreducible k-points) on 4 vCPUs (AMD EPYC).", "Together these used 3.0 vCPU-minutes."]}}